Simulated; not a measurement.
{"material": "amorphous Al₂O₃", "defect": "interstitial Ag", "method": "These results are calculated by density functional theory, in the hybrid HSE06 unless a key names another functional. The film is modelled by 6 periodic cells, with no surface, which were chosen from 8 for a low energy and a wide gap. First the learned potential PET-MAD-S 1.6 quenched them from the melt at about 60 K/ps, with springs to keep hot anions from pairing. r²SCAN then aged each by keeping whichever of over 100 local disturbances lowered it, and r²SCAN+rVV10 relaxed it to zero stress. Plain r²SCAN then relaxed its atoms once more. Each site is a random hollow of a cell. The film only relaxes about the defect, and isn't melted or annealed with it, so an impurity that was there during growth may be bonded otherwise. The search can move the defect by a bond or more, and to another place at each charge. Our plane-wave PAW DFT code relaxed each charge at fixed volume and spin, first in r²SCAN (500 eV) from distorted starts and from the neighbouring charges' structures, and then in HSE06 (450 eV) from the best of those, at the k-point (¼, ¼, ¼), with Γ too for the band edges. Spin–orbit coupling and zero-point motion are left out. Charged cells have Kumagai and Oba's correction, and vertical levels that of Gake et al., both in our own code, with the film's dielectric constants from perturbation theory in r²SCAN, at Γ in one to three of its cells.", "known_error": "In our tests, mostly on vacancies, H and main-group guests in oxides and nitrides, a site's thermodynamic level in HSE06 moved by 0.05 eV in VASP at the same structures (root mean square), by 0.2 in a cell four times as large, and by 0.2 with 60% more starts, which moved a mean of six sites by 0.1. Most hardly moved, and a few by 1 eV or more. Those starts moved HSE06's vertical levels by 0.4 eV, and formation energies in both HSE06 and r²SCAN by 0.2, apart from two sites in Si₃N₄. Where we compared them, HSE06's gaps of such cells lay from about 1.5 eV under measured ones (SiO₂ and AlN) to about 1 over (Nb₂O₅), so whether a level near an edge is in a real film's gap isn't settled.", "check_against_measurements": "In HSE06, eleven vertical levels in amorphous oxides were 0.9 eV from measured absorption, photoemission and detrapping energies (root mean square), which misses our bar of 0.6, though an absorption also has the attraction that these leave out. The error in a change was 1.2 eV, against 2.1 for predicting none. HSE06's thermodynamic levels in two silicate glasses failed against redox potentials in melts: under 80% of pairs were in order, and changes were worse than predicting none. A melt compensates each charge and these cells don't, and the errors follow the defect's charge, by about 1 eV for each unit.", "definitions": "A level is the Fermi level at which two relaxed charges are equal in energy, whatever barrier lies between them. A vertical level keeps the atoms of its first charge, and has no attraction between electron and hole. Each method's edges are its own highest filled and lowest empty levels of the same cell with nothing added. They can be tail states, and they and the film's own traps can lie on the miscoordinated atoms that a fast quench leaves. U is the level at which a charge gains an electron less that at which it loses one. It is given only at sites where every carrier is on or beside the defect, and the spin on the Ag changes in both steps with no bond between anions made or broken, so its mean needn't be the difference of the mean levels. A carrier counts as spread if under about half of it lies in a sphere of 15 atoms' volume. So small a cell can't hold a shallow, hydrogen-like state. A state with no unpaired electron is spin-restricted. Each method has its own state of each charge, which is the lowest that it found, except that one with a spread carrier has to be 0.7 eV lower to count, and one with a carrier trapped elsewhere 0.5 eV. Charges that weren't tried can be lower, as the film itself can trap further carriers. A bond is any contact within 0.45 Å of the covalent radii's sum that no third atom bridges at over 80°. Formation energies have the Fermi level at the method's own valence edge, and exchange atoms with fcc Ag. They leave out what the glass itself gained, where undoing the defect shows a gain. If the Ag held all the change, its formal valence would be the charge. An atom's spin or share is that in its Voronoi cell.", "charges_tried": ["+3", "+2", "+1", "0", "−1"], "site": "1 of 6", "place_angstrom": [0.96, 5.85, 5.39], "the_host_cells_atoms_by_number_of_bonds_in_r2scan": {"Al": {"4": 16, "5": 25, "6": 3}, "O": {"3": 57, "4": 9}}, "structure_before_relaxing_made_from_the_r2scan_host": {"lattice_angstrom": [[10.449, 0.259, -0.019], [0.262, 10.756, 0.165], [-0.018, 0.166, 10.526]], "positions_angstrom": {"Al1": [6.58, 10.98, 6.12], "Al2": [1.52, 3.31, 2.31], "Al3": [10.37, 10.93, 10.51], "Al4": [8.77, 9.14, 6.63], "Al5": [0.96, 8.06, 4.69], "Al6": [7.98, 6.15, 5.68], "Al7": [7.41, 5.79, 0.95], "Al8": [1.61, 1.05, 4.25], "Al9": [8.69, 9.91, 3.99], "Al10": [6.87, 8.11, 9.58], "Al11": [3.22, 6.97, 6.41], "Al12": [0.59, 3.12, 9.96], "Al13": [7.49, 10.69, 8.89], "Al14": [1.97, 8.17, 0.34], "Al15": [7.81, 3.78, 6.49], "Al16": [9.69, 1.61, 2.25], "Al17": [3.84, 7.44, 8.91], "Al18": [6.01, 8.2, 6.85], "Al19": [8.77, 5.45, 8.91], "Al20": [4.64, 2.1, 4.0], "Al21": [2.36, 0.94, 8.54], "Al22": [9.95, 7.95, 9.27], "Al23": [9.3, 7.01, 3.03], "Al24": [0.28, 5.63, 0.72], "Al25": [6.92, 1.86, 1.5], "Al26": [3.53, 3.02, 10.41], "Al27": [8.29, 2.46, 8.82], "Al28": [2.07, 0.73, 1.0], "Al29": [0.48, 2.52, 6.94], "Al30": [1.43, 8.69, 7.69], "Al31": [2.34, 6.33, 3.1], "Al32": [4.79, 7.46, 1.51], "Al33": [3.37, 9.71, 3.6], "Al34": [5.03, 2.28, 7.23], "Al35": [3.55, 10.23, 6.75], "Al36": [7.92, 4.07, 3.42], "Al37": [2.69, 4.0, 5.0], "Al38": [4.94, 5.2, 5.42], "Al39": [5.03, 4.35, 2.28], "Al40": [3.0, 4.25, 7.91], "Al41": [9.11, 1.53, 5.36], "Al42": [6.05, 3.78, 9.64], "Al43": [5.94, 10.16, 3.1], "Al44": [8.3, 9.64, 1.15], "O45": [1.94, 4.58, 3.37], "O46": [7.37, 9.26, 7.85], "O47": [2.87, 2.28, 4.47], "O48": [5.61, 1.81, 5.51], "O49": [8.24, 3.07, 4.85], "O50": [7.26, 5.09, 9.97], "O51": [0.45, 1.38, 5.6], "O52": [5.01, 6.96, 5.99], "O53": [10.07, 8.86, 7.75], "O54": [2.48, 8.13, 3.67], "O55": [6.75, 4.95, 2.36], "O56": [8.8, 0.74, 9.12], "O57": [8.7, 5.3, 7.07], "O58": [3.09, 5.77, 5.11], "O59": [8.58, 5.74, 4.06], "O60": [0.42, 1.44, 0.49], "O61": [3.13, 1.2, 10.1], "O62": [4.38, 0.35, 3.52], "O63": [6.9, 3.4, 7.97], "O64": [2.2, 10.81, 2.81], "O65": [1.96, 10.34, 7.85], "O66": [0.55, 2.14, 3.14], "O67": [9.4, 3.76, 9.33], "O68": [7.03, 10.84, 1.94], "O69": [7.63, 7.79, 6.01], "O70": [8.44, 10.92, 6.26], "O71": [6.68, 4.94, 5.61], "O72": [0.93, 1.95, 8.52], "O73": [2.21, 3.86, 9.5], "O74": [0.57, 3.97, 1.0], "O75": [9.1, 6.2, 1.45], "O76": [1.55, 7.63, 6.25], "O77": [3.39, 8.48, 7.52], "O78": [3.28, 6.01, 8.01], "O79": [5.64, 2.51, 2.51], "O80": [9.16, 0.23, 1.28], "O81": [1.66, 3.81, 6.61], "O82": [7.11, 9.7, 10.31], "O83": [8.29, 7.22, 9.16], "O84": [4.59, 4.06, 4.02], "O85": [6.38, 7.2, 0.72], "O86": [4.09, 6.06, 2.31], "O87": [1.51, 6.75, 1.33], "O88": [4.86, 3.98, 0.5], "O89": [5.26, 9.76, 6.36], "O90": [4.51, 3.19, 8.81], "O91": [9.11, 2.58, 7.05], "O92": [0.46, 6.75, 3.66], "O93": [5.56, 7.6, 8.55], "O94": [9.7, 9.16, 10.57], "O95": [8.35, 2.8, 2.16], "O96": [4.81, 8.87, 2.59], "O97": [3.57, 1.15, 7.28], "O98": [8.56, 8.64, 2.68], "O99": [4.19, 3.9, 6.51], "O100": [6.98, 2.36, 10.28], "O101": [3.71, 7.99, 10.61], "O102": [1.62, 10.07, 10.91], "O103": [6.21, 0.95, 7.76], "O104": [2.65, 10.26, 5.2], "O105": [9.19, 0.72, 3.74], "O106": [2.79, 2.45, 1.48], "O107": [7.01, 10.05, 4.48], "O108": [9.82, 9.03, 5.05], "O109": [10.35, 6.18, 9.54], "O110": [1.44, 7.9, 9.27], "Ag111": [0.96, 5.85, 5.39]}}, "gap_in_hse06_ev": 5.67, "gap_in_r2scan_ev": 4.57, "levels": [{"charges": "+3/+2", "above_valence_edge_in_hse06_ev": 0.5, "below_conduction_edge_in_hse06_ev": 5.17, "above_valence_edge_in_r2scan_ev": -0.84, "notes_on_hse06": ["Here a carrier lies mainly on the film's atoms beyond the defect's first neighbours at charge +3, in a trap that the film has anyway or that the defect made."]}, {"charges": "+2/+1", "above_valence_edge_in_hse06_ev": 0.54, "below_conduction_edge_in_hse06_ev": 5.13, "above_valence_edge_in_r2scan_ev": -0.03}, {"charges": "+1/0", "above_valence_edge_in_hse06_ev": 4.78, "below_conduction_edge_in_hse06_ev": 0.89, "above_valence_edge_in_r2scan_ev": 3.8}, {"charges": "0/−1", "above_valence_edge_in_hse06_ev": 4.48, "below_conduction_edge_in_hse06_ev": 1.19, "above_valence_edge_in_r2scan_ev": 3.62}, {"charges": "+1/−1", "above_valence_edge_in_hse06_ev": 4.63, "below_conduction_edge_in_hse06_ev": 1.04, "above_valence_edge_in_r2scan_ev": 3.71}], "vertical_levels": [{"from_charge": "+2", "to_charge": "+1", "above_valence_edge_in_hse06_ev": 2.12, "below_conduction_edge_in_hse06_ev": 3.55}, {"from_charge": "+1", "to_charge": "+2", "above_valence_edge_in_hse06_ev": -0.63, "below_conduction_edge_in_hse06_ev": 6.3, "notes_on_hse06": ["Here it lies within the valence band."]}, {"from_charge": "0", "to_charge": "+1", "above_valence_edge_in_hse06_ev": 2.86, "below_conduction_edge_in_hse06_ev": 2.81}, {"from_charge": "0", "to_charge": "−1", "above_valence_edge_in_hse06_ev": 5.71, "below_conduction_edge_in_hse06_ev": -0.04, "notes_on_hse06": ["Here it lies within the conduction band."]}, {"from_charge": "−1", "to_charge": "0", "above_valence_edge_in_hse06_ev": 3.11, "below_conduction_edge_in_hse06_ev": 2.56}], "u_by_charge_in_hse06_ev": {"+1": 4.24, "0": -0.3}, "states_in_hse06": [{"charge": "+3", "unpaired_electrons": 2, "carriers": "some trapped elsewhere in the film", "lowest_of_the_charges_tried_at_fermi_levels": "below 0.50 eV", "formation_energy_in_r2scan_ev": -0.12, "correction_included_in_hse06_ev": 2.34, "bonds_of_the_added_Ag": "O at 2.12, O at 2.12, O at 2.23, O at 2.33 Å", "atoms_with_most_spin": [{"atom": "O46", "spin": 0.61, "from_the_added_atom_angstrom": 5.7, "bonds": "Al at 1.95, Al at 1.96, Al at 2.21, Al at 2.28 Å"}, {"atom": "Ag111", "spin": 0.48}, {"atom": "O103", "spin": 0.3, "from_the_added_atom_angstrom": 6.6, "bonds": "Al at 1.76, Al at 1.88, Al at 1.93 Å"}, {"atom": "O59", "spin": 0.2, "from_the_added_atom_angstrom": 2.1, "bonds": "Al at 1.74, Al at 1.74, Ag at 2.12 Å"}], "other_minima": [{"uncorrected_energy_over_this_in_hse06_ev": 0.54, "unpaired_electrons": 0, "carriers": "on or beside the defect"}], "unpaired_electrons_tried_in_either_method": [0, 2], "starts": {"HSE06": 3, "r²SCAN": 20}, "largest_force_ev_per_angstrom": 0.03, "relaxed_positions_of_atoms_that_moved_over_0.15_angstrom": {"Al4": [8.77, 9.35, 6.69], "Al6": [7.61, 6.36, 5.95], "Al7": [7.43, 5.68, 1.11], "Al10": [6.69, 8.09, 9.8], "Al12": [0.73, 3.18, 9.9], "Al13": [7.33, 11.11, 9.3], "Al16": [9.72, 1.63, 2.1], "Al17": [3.64, 7.62, 8.97], "Al18": [5.77, 8.33, 6.95], "Al22": [9.65, 7.99, 9.29], "Al25": [6.98, 1.49, 1.49], "Al26": [3.65, 2.91, 10.43], "Al27": [8.82, 2.48, 8.49], "Al29": [0.65, 2.49, 6.71], "Al34": [4.86, 2.21, 7.15], "Al36": [7.36, 3.39, 3.24], "Al39": [4.93, 4.49, 2.27], "Al40": [3.4, 4.37, 8.12], "Al41": [9.16, 1.6, 5.2], "Al42": [6.27, 3.52, 9.7], "Al43": [5.94, 10.01, 3.28], "O46": [7.28, 9.77, 7.89], "O50": [7.36, 4.92, 10.14], "O51": [0.48, 1.29, 5.47], "O55": [6.7, 4.89, 2.5], "O59": [8.55, 6.28, 4.49], "O63": [7.24, 3.28, 8.09], "O67": [9.58, 3.85, 9.25], "O68": [7.06, 10.56, 2.1], "O69": [7.5, 7.99, 6.45], "O70": [8.49, 11.09, 6.21], "O71": [6.58, 4.92, 5.8], "O72": [0.97, 2.06, 8.38], "O73": [2.4, 3.84, 9.48], "O74": [0.68, 4.04, 0.89], "O75": [9.08, 6.16, 1.63], "O77": [3.4, 8.51, 7.37], "O78": [3.41, 6.08, 8.03], "O79": [5.99, 2.3, 2.78], "O80": [9.05, 0.3, 1.13], "O81": [1.37, 3.97, 6.14], "O83": [8.05, 7.24, 9.16], "O85": [6.35, 7.1, 0.85], "O88": [4.99, 3.76, 0.61], "O90": [4.71, 3.21, 8.78], "O91": [9.3, 2.74, 6.8], "O92": [0.49, 6.66, 3.85], "O93": [5.41, 7.88, 8.67], "O95": [8.3, 2.68, 1.92], "O96": [4.81, 8.77, 2.76], "O97": [3.43, 1.17, 7.22], "O98": [8.74, 8.68, 2.73], "O99": [4.04, 3.86, 6.5], "O100": [6.66, 1.83, 10.29], "O101": [3.69, 8.09, 10.75], "O107": [7.05, 9.96, 4.62], "O109": [10.21, 6.33, 9.61], "O110": [1.75, 7.85, 9.23], "Ag111": [-0.15, 5.3, 5.49]}}, {"charge": "+2", "unpaired_electrons": 1, "carriers": "on or beside the defect", "lowest_of_the_charges_tried_at_fermi_levels": "above 0.50 eV and below 0.54 eV", "formation_energy_in_r2scan_ev": -0.96, "correction_included_in_hse06_ev": 1.34, "bonds_of_the_added_Ag": "O at 2.09, O at 2.10, O at 2.28, O at 2.33 Å", "atoms_with_most_spin": [{"atom": "Ag111", "spin": 0.47}, {"atom": "O59", "spin": 0.2, "from_the_added_atom_angstrom": 2.1, "bonds": "Al at 1.74, Al at 1.75, Ag at 2.09 Å"}, {"atom": "O92", "spin": 0.1, "from_the_added_atom_angstrom": 2.3, "bonds": "Al at 1.78, Al at 1.80, Al at 1.98, Ag at 2.28 Å"}, {"atom": "O57", "spin": 0.1, "from_the_added_atom_angstrom": 2.3, "bonds": "Al at 1.82, Al at 1.90, Al at 1.94, Ag at 2.33 Å"}], "other_minima": [{"uncorrected_energy_over_this_in_hse06_ev": 0.07, "unpaired_electrons": 1, "carriers": "some trapped elsewhere in the film"}], "unpaired_electrons_tried_in_either_method": [1], "starts": {"HSE06": 3, "r²SCAN": 15}, "largest_force_ev_per_angstrom": 0.01, "relaxed_positions_of_atoms_that_moved_over_0.15_angstrom": {"Al6": [7.72, 6.24, 5.78], "Al7": [7.46, 5.76, 1.1], "Al25": [7.08, 1.63, 1.4], "Al36": [7.41, 3.44, 3.27], "Al39": [4.97, 4.53, 2.29], "Al40": [3.3, 4.33, 8.13], "Al42": [6.18, 3.73, 9.71], "O50": [7.33, 5.05, 10.11], "O59": [8.65, 6.1, 4.32], "O63": [7.03, 3.51, 8.03], "O68": [6.99, 10.7, 1.91], "O69": [7.54, 7.89, 6.09], "O72": [1.02, 2.08, 8.43], "O79": [6.03, 2.38, 2.75], "O80": [9.06, 0.31, 1.15], "O81": [1.34, 3.91, 6.23], "O88": [4.94, 3.84, 0.62], "O95": [8.4, 2.72, 2.0], "O100": [7.01, 2.23, 10.22], "Ag111": [-0.1, 5.17, 5.37]}}, {"charge": "+1", "unpaired_electrons": 0, "carriers": "on or beside the defect", "lowest_of_the_charges_tried_at_fermi_levels": "above 0.54 eV and below 4.63 eV", "formation_energy_in_r2scan_ev": -1.0, "correction_included_in_hse06_ev": 0.46, "bonds_of_the_added_Ag": "O at 2.33, O at 2.46, O at 2.47, O at 2.50 Å", "other_minima": [{"uncorrected_energy_over_this_in_hse06_ev": 0.05, "unpaired_electrons": 0}], "unpaired_electrons_tried_in_either_method": [0, 2], "starts": {"HSE06": 3, "r²SCAN": 15}, "largest_force_ev_per_angstrom": 0.024, "relaxed_positions_of_atoms_that_moved_over_0.15_angstrom": {"Al6": [7.83, 6.22, 5.72], "Al25": [7.05, 1.68, 1.41], "Al36": [7.43, 3.5, 3.3], "Al39": [4.95, 4.53, 2.28], "O59": [8.63, 6.0, 4.24], "O79": [6.03, 2.41, 2.76], "O88": [4.89, 3.86, 0.6], "O95": [8.39, 2.72, 2.03], "Ag111": [0.2, 5.38, 5.68]}}, {"charge": "0", "unpaired_electrons": 1, "carriers": "on or beside the defect", "formation_energy_in_r2scan_ev": 2.8, "bonds_of_the_added_Ag": "O at 2.31, Al at 2.62, Al at 3.01 Å", "atoms_with_most_spin": [{"atom": "Ag111", "spin": 0.38}, {"atom": "Al37", "spin": 0.13, "from_the_added_atom_angstrom": 2.6, "bonds": "O at 1.77, O at 1.80, O at 1.88, O at 1.97, Ag at 2.62 Å"}], "other_minima": [{"uncorrected_energy_over_this_in_hse06_ev": 0.06, "unpaired_electrons": 1}], "unpaired_electrons_tried_in_either_method": [1], "starts": {"HSE06": 3, "r²SCAN": 14}, "largest_force_ev_per_angstrom": 0.028, "relaxed_positions_of_atoms_that_moved_over_0.15_angstrom": {"Al25": [7.12, 1.64, 1.41], "Al31": [2.29, 6.43, 2.93], "Al36": [7.35, 3.47, 3.29], "Al37": [2.39, 4.01, 5.04], "Al39": [4.96, 4.62, 2.26], "O45": [2.11, 4.66, 3.2], "O49": [8.1, 2.98, 4.82], "O58": [3.1, 5.62, 5.23], "O59": [8.51, 6.11, 4.16], "O68": [6.96, 10.72, 1.87], "O79": [6.06, 2.32, 2.75], "O80": [9.01, 0.34, 1.17], "O81": [1.78, 3.73, 6.79], "O84": [4.76, 4.04, 3.92], "O86": [4.09, 6.21, 2.26], "O88": [4.89, 3.88, 0.62], "O99": [4.32, 3.86, 6.63], "Ag111": [-0.17, 4.47, 4.74]}}, {"charge": "−1", "unpaired_electrons": 0, "carriers": "on or beside the defect", "lowest_of_the_charges_tried_at_fermi_levels": "above 4.63 eV", "formation_energy_in_r2scan_ev": 6.42, "correction_included_in_hse06_ev": -0.06, "bonds_of_the_added_Ag": "O at 2.32, Al at 2.46, Al at 2.76, Al at 3.09 Å", "other_minima": [{"uncorrected_energy_over_this_in_hse06_ev": 0.26, "unpaired_electrons": 0}], "unpaired_electrons_tried_in_either_method": [0], "starts": {"HSE06": 3, "r²SCAN": 14}, "largest_force_ev_per_angstrom": 0.016, "relaxed_positions_of_atoms_that_moved_over_0.15_angstrom": {"Al6": [7.85, 6.23, 5.73], "Al25": [7.12, 1.63, 1.42], "Al29": [0.46, 2.66, 6.82], "Al31": [2.3, 6.44, 2.89], "Al32": [4.84, 7.63, 1.45], "Al36": [7.29, 3.46, 3.31], "Al37": [2.18, 4.04, 5.06], "Al39": [4.94, 4.64, 2.26], "Al40": [3.19, 4.2, 8.02], "O45": [2.19, 4.69, 3.12], "O49": [8.02, 2.94, 4.84], "O57": [8.58, 5.36, 7.13], "O58": [3.1, 5.56, 5.26], "O59": [8.51, 6.15, 4.17], "O68": [6.95, 10.71, 1.88], "O69": [7.53, 7.87, 6.09], "O79": [6.03, 2.28, 2.74], "O80": [8.99, 0.35, 1.17], "O81": [1.95, 3.65, 6.87], "O84": [4.83, 4.03, 3.92], "O86": [4.11, 6.25, 2.25], "O88": [4.87, 3.87, 0.64], "O90": [4.58, 3.09, 8.95], "O99": [4.47, 3.89, 6.72], "Ag111": [-0.23, 4.48, 4.87]}}]}